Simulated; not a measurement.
{"formula": "KLiBe2Cl6", "space_group": "R-3", "property": "effective masses", "method": {"name": "r²SCAN+rVV10 without spin–orbit coupling or phonons, as the bare bands' conductivity masses, averaged over each edge's carriers at 300 K", "program": "The DFT code and BoltzTraP2 26.3.1", "known_error": "We have no test on bands as narrow as its holes', whose masses depend strongly on the functional, and whose real carriers often hop as small polarons, while in our tests the electrons' masses of 12 semiconductors were 8% off HSE06's."}, "notes": ["A carrier's mass is the harmonic mean over directions.", "The distance to the next band is the least at one k-point, among the states within 0.1 eV of the edge.", "Coordinates of k are in the reciprocal axes of the conventional cell.", "The remaining notes are on the crystal's structure and ground state.", "The gap of a halide in r²SCAN+rVV10 is typically 25 to 35% too narrow, by our tests."], "structure": {"cell": {"a": 6.404, "c": 20.352}, "sites": [["K", "3a", 0, 0, 0], ["Li", "3b", 0, 0, 0.5], ["Be", "6c", 0, 0, 0.2378], ["Cl", "18f", 0.0142, 0.3896, 0.908]], "relaxed_in": "r²SCAN+rVV10", "starting_structure": "a calculated one from the Alexandria database"}, "values": {"electron_mass_mₑ": 0.48, "electron_masses_by_direction_mₑ": {"in the ab plane": 0.5, "along c": 0.45}, "electron_density_of_states_mass_mₑ": 0.47, "effective_density_of_conduction_states_at_300_K_per_cm3": 8e+18, "conduction_bottom_at": "Γ", "distance_to_the_next_conduction_band_eV": 0.11, "hole_mass_mₑ": 9.1, "hole_masses_by_direction_mₑ": {"in the ab plane": 7.4, "along c": 17}, "hole_density_of_states_mass_mₑ": 23, "effective_density_of_valence_states_at_300_K_per_cm3": 2.7e+21, "valence_top_at": "near k = (0.43, 0.14, 0)", "distance_to_the_next_valence_band_eV": 0.0}, "ground_state": {"method": "r²SCAN+rVV10", "program": "dft", "energy_above_hull_meV_per_atom": 62, "magnetic_order": "none"}, "run_times": {"this_property": ["r²SCAN+rVV10 single point with band energies, 2 runs (10 atoms, 50 k-points): 4 s (bands at 1 k-point) and 6 s (bands at 43 k-points) on 4 vCPUs (AMD EPYC).", "r²SCAN+rVV10 single point with band energies, 4 runs (10 atoms, 50 k-points): from 6 s (bands at 242 k-points) to 9 s (bands at 320 k-points) on 16 vCPUs (Intel Xeon), summing to 31 s.", "BoltzTraP2, band interpolation and Boltzmann transport (10 atoms, 9 bands, 544 irreducible k-points): 8 s on 4 vCPUs (Intel Xeon).", "Together these used 9.5 vCPU-minutes."]}}